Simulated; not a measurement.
{"formula": "Na2SrPaF8", "space_group": "I-4m2", "property": "effective masses", "method": {"name": "r²SCAN without spin–orbit coupling or phonons, as the bare bands' conductivity masses, averaged over each edge's carriers at 300 K", "program": "The DFT code and BoltzTraP2 26.3.1"}, "notes": ["A carrier's mass is the harmonic mean over directions.", "The distance to the next band is the least at one k-point, among the states within 0.1 eV of the edge.", "A density-of-states mass is that of one band with both spins which would hold as many carriers.", "The moments are held in their order, which a real crystal may have lost at 300 K. Another order, even of nearly the same energy, can halve or double a heavy mass.", "Values are capped at 50 mₑ. A heavier mass is only rough, and the interpolation's noise can make it far too light.", "In reality an actinide's 5f bands are much changed by spin–orbit coupling and by correlation, which are left out, so the figures for any edge that is made of them are only a rough guide.", "Coordinates of k are in the reciprocal axes of the conventional cell.", "The remaining notes are on the crystal's structure and ground state.", "Few compounds of Pa have been made, so a missing competing phase is likelier than usual.", "A partly filled 5f shell has several states in r²SCAN, and a calculation can end in one that is up to 0.1 eV per atom above the lowest, with another gap and another ranking of the magnetic orders.", "r²SCAN puts the filled 5f levels of protactinium too high and the empty ones too low, so the real gap may be much wider than r²SCAN's, as it was by 1.5 to 2 eV in our tests of three dioxides.", "With spin–orbit coupling a gap in r²SCAN is usually too narrow, so it needn't be nearer the real one than the gap without.", "r²SCAN can choose the wrong magnetic order, or give one to a crystal that really has none."], "caution": "Some of these results are doubtful; see the notes after them.", "structure": {"cell": {"a": 5.583, "c": 11.237}, "sites": [["Na", "2a", 0, 0, 0], ["Na", "2c", 0, 0.5, 0.25], ["Sr", "2b", 0, 0, 0.5], ["Pa", "2d", 0, 0.5, 0.75], ["F", "16j", 0.2379, 0.2599, 0.8689]], "relaxed_in": "r²SCAN", "starting_structure": "a calculated one from the Alexandria database"}, "values": {"electron_mass_mₑ": "over 50", "electron_masses_by_direction_mₑ": {"in the ab plane": "over 50", "along c": 46}, "electron_density_of_states_mass_mₑ": 13, "effective_density_of_conduction_states_at_300_K_per_cm3": 1.2e+21, "conduction_bottom_at": "Γ", "distance_to_the_next_conduction_band_of_its_spin_eV": 0.02, "distance_to_the_conduction_bottom_of_the_other_spin_eV": 0.65, "hole_mass_mₑ": "over 50", "hole_masses_by_direction_mₑ": {"in the ab plane": "over 50", "along c": "over 50"}, "hole_density_of_states_mass_mₑ": 22, "effective_density_of_valence_states_at_300_K_per_cm3": 2.7e+21, "valence_top_at": "zone-boundary point k = (0.5, 0.5, 0.5)", "distance_to_the_next_valence_band_of_its_spin_eV": "over 3", "distance_to_the_valence_top_of_the_other_spin_eV": "over 3"}, "ground_state": {"method": "r²SCAN", "program": "dft", "energy_above_hull_meV_per_atom": 19, "magnetic_order": "ferromagnetic", "kind_of_order_is_decided_in_this_method": false}, "notes_on_the_results": {"notes": ["Spin–orbit coupling, which is left out, takes much of r²SCAN's gap, so the real masses may be far from these, and even several times lighter.", "Electrons, whose edge lies at Γ: 65 mₑ in the ab plane and 46.5 along c, with a harmonic mean of 58. Their density-of-states mass, that of one band with both spins which would hold as many carriers as all their valleys do, is 13.0 mₑ. At the edge's own wavevector, the next band of its spin lies 0.12 eV higher. Among the states within 0.1 eV of the edge, that vertical distance falls to about 0.02 eV. The other spin's edge lies about 0.65 eV higher.", "Holes, whose edge lies at the zone-boundary point k = (0.5, 0.5, 0.5): 110 mₑ in the ab plane and 790 along c, with a harmonic mean of 150. Their density-of-states mass, that of one band with both spins which would hold as many carriers as all their valleys do, is 22.5 mₑ. At the edge's own wavevector, the next band of its spin lies 5.74 eV lower. Among the states within 0.1 eV of the edge, that vertical distance falls to about 5.30 eV. The other spin's edge lies about 5.36 eV lower.", "The gap of these bands, 0.84 eV, is well under HSE06's, 3.18, so their edges may be other states than the real ones, or have other shapes.", "The remaining notes are on the crystal's structure and ground state.", "The ground state's moments on protactinium are the spins alone, without the orbital moments that spin–orbit coupling brings. The real moments on protactinium, and their order, may be quite different, or they may vanish.", "The magnetic order is undecided, since the lowest states are too close to rank with confidence."], "on_the_method": {"known_error": "We have no test on magnets or on bands as narrow as its electrons' and holes', whose masses depend strongly on the functional, and whose real carriers often hop as small polarons."}}, "run_times": {"this_property": ["r²SCAN single point with band energies, 4 runs (12 atoms, 256 k-points, spin-polarised): from 11 s (bands at 40 k-points) to 69 s (bands at 320 k-points) on 16 vCPUs (Intel Xeon), summing to 2.6 min.", "BoltzTraP2, band interpolation and Boltzmann transport (12 atoms, 4 bands, 38 irreducible k-points): 4 s on 4 vCPUs (Intel Xeon).", "Together these used 42 vCPU-minutes."]}}